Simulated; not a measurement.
{"formula": "Cu2Au2Se7", "space_group": "P-1", "property": "orbital make-up of the electronic states", "method": {"name": "r²SCAN+rVV10, with Löwdin's projections of the states", "program": "our DFT code", "known_error": "In our tests on 61 crystals, our DFT code and VASP agreed within 0.05 eV on a centre and 1 point on a share nine times in ten, but another choice of orbitals often changes a share by 10 to 60% of itself, and typically moves a centre by 0.1 eV, or by 0.3 for an early metal's d and 0.7 for a metal's p."}, "notes": ["Our DFT code projects the states on free atoms' orbitals, made orthogonal by Löwdin's method, and our own script averages over energy, so counts and shares are approximate.", "A shell's centre is the mean energy of the middle 80% of its filled states, over all its element's atoms, and its marks are the means around their 10% and 90% points. Its count includes its share of the bonds, so a formally empty shell has one too.", "Energies are from the valence-band top, and states are counted down to −12 eV, or −17 for Se 4p. A shell may have gaps between its marks, so its centre is a mean and needn't be a level. Weight in a distant band can pull a mark far out, and the centre too.", "The shares of the highest filled and the lowest empty state are means over any states that are degenerate with them. Those within 0.3 eV can differ, since a flatter band nearby can outweigh that state.", "The rest of the states lies in shells that aren't named, such as most elements' outer s, or in no orbital, as between the atoms. Most metals' empty p shells aren't projected on, so their neighbours' counts and shares take in part of that weight.", "These states are calculated without spin–orbit coupling, which would split Au 5d and Se 4p.", "The remaining notes are on the crystal's structure and ground state.", "r²SCAN+rVV10 puts Cu's and Ag's filled d levels too high, so such a compound's gap is typically 0.6 to 1.1 eV too narrow, and can close."], "values": {"filled_shells": {"Cu 3d": {"electrons_per_atom": 9.7, "centre_eV": -1.97, "lower_mark_eV": -3.4, "upper_mark_eV": -0.8}, "Au 5d": {"electrons_per_atom": 9.3, "centre_eV": -4.81, "lower_mark_eV": -6.4, "upper_mark_eV": -3.1}, "Se 4p": {"electrons_per_atom": 4.4, "centre_eV": -3.38, "lower_mark_eV": -6.4, "upper_mark_eV": -0.7}}, "shares_within_0.3_eV_of_the_valence_band_top_percent": {"Se 4p": 64, "Cu 3d": 30, "Au 5d": 2, "the rest": 4}, "shares_within_0.3_eV_of_the_conduction_band_bottom_percent": {"Se 4p": 69, "Au 5d": 18, "Cu 3d": 6, "the rest": 8}, "shares_of_the_highest_filled_state_percent": {"Se 4p": 70, "Cu 3d": 26, "Au 5d": 1, "the rest": 4}, "shares_of_the_lowest_empty_state_percent": {"Se 4p": 67, "Au 5d": 17, "Cu 3d": 7, "the rest": 9}}, "structure": {"cell": {"a": 5.551, "b": 7.295, "c": 7.815, "alpha": 112.77, "beta": 98.75, "gamma": 100.02}, "sites": [["Cu", "2i", 0.325, 0.3072, 0.1067], ["Au", "2i", 0.1361, 0.2778, 0.6357], ["Se", "1a", 0, 0, 0], ["Se", "2i", 0.1625, -0.0016, 0.3367], ["Se", "2i", 0.2173, 0.5306, 0.9759], ["Se", "2i", 0.3756, 0.5803, 0.6047]], "relaxed_in": "r²SCAN+rVV10", "starting_structure": "a calculated one from the Alexandria database"}, "ground_state": {"method": "r²SCAN+rVV10", "program": "our DFT code", "energy_above_hull_meV_per_atom": 143, "magnetic_order": "none"}, "run_times": {"this_property": ["Our DFT code, r²SCAN+rVV10 single point with density of states (11 atoms, 150 k-points, 792-point k-mesh for the density of states): 70 s on 16 vCPUs (AMD EPYC)."]}}